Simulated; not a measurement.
{"formula": "PbHgNpCl6", "space_group": "P-31c", "property": "band gap", "method": {"name": "HSE06, without phonons or spin–orbit coupling", "program": "dft", "known_error": "We have no test on such magnets, and in our tests on four magnetic dioxides of actinides HSE06 missed the measured gap by 0.3 eV on average."}, "notes": ["The least direct gap is taken within one spin.", "Spin–orbit coupling, which is left out, splits a partly filled f shell, and may change this gap markedly.", "The remaining notes are on the crystal's structure and ground state.", "A partly filled 5f shell has several states in r²SCAN, and a calculation can end in one that is up to 0.1 eV per atom above the lowest, with another gap and another ranking of the magnetic orders.", "The ground state's moments on neptunium are the spins alone, without the orbital moments that spin–orbit coupling brings. The real moments on neptunium, and their order, may be quite different, or they may vanish.", "r²SCAN puts the filled 5f levels of neptunium too high and the empty ones too low, so the real gap may be much wider than r²SCAN's, as it was by 1.5 to 2 eV in our tests of three dioxides.", "r²SCAN+rVV10 can choose the wrong magnetic order, or give one to a crystal that really has none."], "caution": "The crystal's structure or ground state is in some doubt; see the notes after the results.", "structure": {"cell": {"a": 7.386, "c": 13.378}, "sites": [["Pb", "2c", "1/3", "2/3", 0.25], ["Hg", "2b", 0, 0, 0], ["Np", "2d", "2/3", "1/3", 0.25], ["Cl", "12i", 0.0274, 0.3972, 0.6365]], "relaxed_in": "r²SCAN+rVV10", "starting_structure": "a calculated one from the Alexandria database"}, "values": {"band_gap_eV": 1.41, "gap_type": "between opposite spins", "valence_top_at": "Γ", "conduction_bottom_at": "M", "least_direct_gap_eV": 1.44, "least_direct_gap_at": "H", "band_gap_with_spin_orbit_eV": null}, "ground_state": {"method": "r²SCAN+rVV10", "program": "dft", "energy_above_hull_meV_per_atom": 178, "band_gap_eV": 0.71, "band_gap_with_spin_orbit_eV": 0.65, "magnetic_order": "ferromagnetic", "kind_of_order_is_decided_in_this_method": false}, "notes_on_the_results": {"notes": ["The valence top is in the minority spin, and the conduction bottom in the other.", "HSE06 with spin–orbit coupling isn't set up here for magnets. The change that the coupling makes in r²SCAN+rVV10 would leave a gap of 1.35 eV, but what it does to this partly filled shell there needn't hold in HSE06.", "The remaining notes are on the crystal's structure and ground state.", "The crystal's relaxation moved far from the starting structure.", "The crystal's strongest bonds, judged by their lengths, formed layers before its relaxation, and now form a three-dimensional network.", "The magnetic order is undecided, since the lowest states are too close to rank with confidence. The spins lie 7.4 Å or more apart and hardly couple, so they would be paramagnetic at all but the lowest temperatures."]}, "run_times": {"this_property": ["HSE06 single point with band energies (18 atoms, 18 k-points, bands at 4 k-points, spin-polarised): 5.6 min on 16 vCPUs (AMD EPYC).", "HSE06 single point with band energies (18 atoms, 18 k-points, bands at 4 k-points, spin-polarised): 3.4 min on 32 vCPUs (Intel Xeon).", "PBEsol+U single point, 2 runs (18 atoms, 2×2×2 k-mesh, spin-polarised): 32 s to 7.0 min each on 4 vCPUs (Intel Xeon).", "PBEsol+U search for the lowest filling of the orbitals (18 atoms, 2×2×2 k-mesh, spin-polarised, light settings): 16 min on 4 vCPUs (Intel Xeon).", "Together these used 4.8 vCPU-hours."]}}